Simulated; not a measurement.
{"formula": "CaPd", "space_group": "Pnma", "property": "electric field gradients and quadrupole couplings", "method": {"name": "r²SCAN", "program": "our DFT code", "known_error": "In our tests on 74 crystals, 83 quadrupole couplings of various elements lay typically 10% from the measured ones, and within 25% four times in five, though small ones can be far off."}, "notes": ["The gradients are for atoms at rest. Vzz is the tensor's principal value of largest size. A coupling is the size of eQVzz/h, for the isotope's tabulated quadrupole moment Q (Stone, IAEA, INDC(NDS)-0833, 2021).", "The gradient at Pd is what is left of large parts that cancel. In our repeats of gradients over 0.3 × 10²¹ V/m² that passed our other checks, our DFT code's and VASP's sizes differed by over a quarter at 3 of 36 sites of Pd and 12 of 55 of Pt."], "caution": "Some of these results are doubtful; see the notes after them.", "structure": {"cell": {"a": 7.378, "b": 4.395, "c": 5.719}, "sites": [["Ca", "4c", 0.1821, 0.25, 0.1346], ["Pd", "4c", 0.0352, 0.25, 0.6378]], "relaxed_in": "r²SCAN", "starting_structure": "a calculated one from the Alexandria database"}, "values": {"sites": {"Ca": {"Vzz_1e21_V_per_m2": -1.64, "asymmetry": 0.51, "Vzz_axis": "towards a neighbouring Pd", "isotope": "43Ca", "quadrupole_coupling_size_MHz": 1.62, "highest_NQR_line_MHz": 0.337}, "Pd": {"Vzz_1e21_V_per_m2": 4.56, "asymmetry": 0.59, "isotope": "105Pd", "quadrupole_coupling_size_MHz": 72.7, "highest_NQR_line_MHz": 20.6}}}, "ground_state": {"method": "r²SCAN", "program": "our DFT code", "energy_above_hull_meV_per_atom": 0, "magnetic_order": "none"}, "notes_on_the_results": {"notes": ["At Pd, a coarser mesh of k-points may change the gradient by up to a quarter, or by 0.04 × 10²¹ V/m² where it is small."]}, "run_times": {"this_property": ["Our DFT code, r²SCAN single point with electric field gradients, 2 runs (8 atoms): 8 s (960 k-points) and 14 s (2,080 k-points) on 16 vCPUs (AMD EPYC)."]}}